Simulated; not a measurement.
{"material": "GaN with Mg on 4.17% of the cation sites and O on 4.17% of the anion sites, stress-free", "series": ["Wurtzites with 2 Mg on cation sites and 2 O on anion sites, in a cell of 48 formula units, stress-free: the host changes", "GaN with n Mg on cation sites and n O on anion sites, in a cell of 48 formula units, stress-free: the number n changes", "GaN with 2 X on cation sites and 2 O on anion sites, in a cell of 48 formula units, stress-free: the element X changes"], "method": "Plane-wave PAW DFT in our DFT code, with static nuclei, in a neutral periodic cell of 48 formula units, Ga46Mg2N46O2. Structures were searched with the learned potential PET-MAD, which also proposed the steps, and relaxed on r²SCAN+rVV10's forces at the k-point (¼, ¼, ¼). Values in r²SCAN, PBEsol and LDA are each relaxed again in that functional, on its own lattice, and HSE06's are single points on the r²SCAN+rVV10 structures. Energies, gaps and charges are taken on four k-points that include Γ, after a search for lower electronic states, which also tries spin in the main method, and in the others if the gap is narrow. A gap is between the last filled and the first empty level there, a defect's included. The smooth cutoff is centred at 570 eV, or 510 eV in HSE06. The cell's size and c/a are free, and it keeps its hexagonal shape. The cations are in one fixed quasi-random arrangement. Coordinations are Hoppe's effective ones, with their weighted bond lengths. The dopants' and vacancies' sites aren't searched again in the reversed state, so it can differ in energy. Uniform reversal is a climbing elastic band on which the columns of atoms along c are held in step. The atoms are otherwise free. A barrier is its top over the starting state. That top wasn't tested for a second unstable direction, so a lower way may lie beside it. The polarisation is half the charge that a reversal moves along c, by Berry phases. Those phases, and the images' and the reversed state's energies, are at (¼, ¼, ¼). The steepest slope is the field along c at which the band's own path would run downhill throughout. Nothing is relaxed in a field, so it only estimates the intrinsic coercive field. Real films switch by nuclei and moving walls, at lower fields. The free path holds no atoms, and its barrier depends on the cell's size. It was searched with PET-MAD, on which its way between the saddles rests. The other methods have only the saddle that is highest in the main one.", "known_errors": ["The checks against measurements give mean differences, for r²SCAN+rVV10 unless another method is named. Our marks were set beforehand. A value's is in brackets, and changes between compositions or stresses have to be within 50% of their size, with 80% going the right way.", "The polarisation, against the remanent one of AlScN, AlBN, AlYN, AlGdN, GaScN and ZnMgO films: 7% off on 15 values (mark 10%); the changes are 37% off; 6 of 6 go the right way. This met our marks.", "The steepest slope of a uniform reversal's energy against its polarisation, in stress-free cells, against alloy films' coercive fields: 4.0 times as large on 9 values (mark 50%). This missed our marks. In clamped AlScN it's 6 times. Films switch by nuclei and moving walls.", "That slope's relative changes, against those of coercive fields: the changes are 39% off; 12 of 14 go the right way. This met our marks.", "Barriers have no measured values. Other dopants weren't checked, nor the effects of vacancies.", "VASP's r²SCAN+rVV10 differs by 1% on 6 barriers (of 228 meV per formula unit on average).", "In undoped crystals, on 24 barriers (of 409 meV per formula unit on average), the differences from the RPA are 3% for r²SCAN+rVV10, 4% for r²SCAN, 8% for PBEsol, 4% for LDA and 2% for HSE06.", "The free path is searched twice, the second time harder, and the lower sound one is kept. ", "Our DFT code warns that the Berry phases' mesh is coarse, but 2×2×4 k-points changed 7 polarisations by 0.2% at most.", "Another quasi-random arrangement of the dopants changed 12 uniform barriers by 4% on average, and 19 meV per formula unit at most."], "starting_state": {"r²SCAN+rVV10": {"a_A": 3.183, "c_A": 5.177, "c_over_a": 1.626, "mean_u": 0.3774, "least_and_most_buckling_of_a_column_A": [0.59, 0.66], "volume_per_cation_site_A3": 22.71, "by_element": {"Ga": {"coordination": 4.0, "bond_A": 1.943, "bader_charge_e": 1.67}, "Mg": {"coordination": 4.0, "bond_A": 2.025, "bader_charge_e": 1.7}, "N": {"coordination": 4.0, "bond_A": 1.943, "bader_charge_e": -1.68}, "O": {"coordination": 4.0, "bond_A": 2.0, "bader_charge_e": -1.42}}}, "gap_eV": {"r²SCAN+rVV10": 2.29, "HSE06": 3.18}}, "uniform_reversal": {"by the layered hexagonal structure": {"motion": "Each buckled layer flattens, and buckles the other way.", "barrier_meV_per_formula_unit": {"r²SCAN+rVV10": 445.4, "r²SCAN": 451.5, "PBEsol": 425.6, "LDA": 442.0, "HSE06": 447.0}, "polarisation_uC_per_cm2": {"r²SCAN+rVV10": 130.9, "r²SCAN": 130.3, "PBEsol": 130.5, "LDA": 133.2}, "steepest_slope_as_a_field_there_and_back_MV_per_cm": {"r²SCAN+rVV10": [39.2, 39.1], "r²SCAN": [38.3, 38.2], "PBEsol": [37.8, 37.8], "LDA": [39.7, 39.7]}, "reversed_state's_energy_meV_per_formula_unit": {"r²SCAN+rVV10": 0.4, "r²SCAN": 0.4, "PBEsol": 0.4, "LDA": 0.4}, "r²SCAN+rVV10": {"anions'_mean_travel_against_the_cations_A": 1.269, "effective_charge_of_an_anion_over_that_travel_e": -2.92, "images": {"charge_switched_uC_per_cm2": [0.0, 6.5, 16.6, 33.3, 59.8, 93.5, 131.2, 168.3, 201.4, 227.7, 244.8, 255.2, 261.8], "energy_meV_per_formula_unit": [0.0, 22.1, 78.5, 165.2, 285.5, 398.8, 446.1, 400.2, 289.0, 169.5, 80.4, 22.7, 0.4], "largest_force_left_eV_per_A": 0.06}}, "top": {"r²SCAN+rVV10": {"a_A": 3.31, "c_A": 4.681, "c_over_a": 1.414, "mean_u": 0.5001, "least_and_most_buckling_of_a_column_A": [0.0, 0.0], "volume_per_cation_site_A3": 22.21, "by_element": {"Ga": {"coordination": 3.6, "bond_A": 1.938, "bader_charge_e": 1.71}, "Mg": {"coordination": 4.1, "bond_A": 2.054, "bader_charge_e": 1.72}, "N": {"coordination": 3.6, "bond_A": 1.943, "bader_charge_e": -1.72}, "O": {"coordination": 3.1, "bond_A": 1.932, "bader_charge_e": -1.44}}}, "gap_eV": {"r²SCAN+rVV10": 1.89, "HSE06": 2.73}}}}, "lowest_free_path_found": {"search": "PET-MAD relaxed 10 paths, towards 1 reversed state. The one that was kept, by its r²SCAN+rVV10 top, began as the route by the layered hexagonal structure, taken by single columns. It has 22 high summits in PET-MAD, of which r²SCAN+rVV10 refined 1.", "barrier_meV_per_formula_unit": {"r²SCAN+rVV10": 113.8, "r²SCAN": 107.8, "PBEsol": 106.6, "LDA": 114.0, "HSE06": 104.2}, "r²SCAN+rVV10": {"barrier_eV_per_cell": 5.46, "barrier_over_the_lowest_uniform_one": 0.26, "columns_at_the_top": {"under a fifth of the way": 9, "on their way": 1, "over four fifths of the way": 14}}, "top": {"r²SCAN+rVV10": {"a_A": 3.197, "c_A": 5.257, "c_over_a": 1.645, "mean_u": 0.5243, "least_and_most_buckling_of_a_column_A": [-0.69, 0.68], "volume_per_cation_site_A3": 23.27, "by_element": {"Ga": {"coordination": 3.9, "bond_A": 1.939, "bader_charge_e": 1.68}, "Mg": {"coordination": 4.0, "bond_A": 2.028, "bader_charge_e": 1.7}, "N": {"coordination": 3.9, "bond_A": 1.94, "bader_charge_e": -1.69}, "O": {"coordination": 3.9, "bond_A": 1.997, "bader_charge_e": -1.42}}}, "gap_eV": {"r²SCAN+rVV10": 2.12, "HSE06": 3.0}}}, "changes": {"from": "GaN, stress-free", "the barrier to uniform reversal by the layered hexagonal structure, in meV per formula unit": {"r²SCAN+rVV10": -44.8, "r²SCAN": -43.9, "PBEsol": -42.5, "LDA": -45.0, "HSE06": -42.7, "methods_agree_on_the_sign": "yes"}, "the barrier on the lowest free path found, in meV per formula unit": {"r²SCAN+rVV10": -12.4, "r²SCAN": -12.2, "PBEsol": -11.9, "LDA": -12.6, "HSE06": -12.2, "methods_agree_on_the_sign": "yes"}, "the polarisation that reverses by the layered hexagonal structure, in μC/cm²": {"r²SCAN+rVV10": -3.3, "r²SCAN": -3.2, "PBEsol": -3.2, "LDA": -3.4, "methods_agree_on_the_sign": "yes"}}, "r²SCAN+rVV10_structure_at_the_top_by_the_layered_hexagonal_structure": {"cell_A": [[9.93, 0.0, 0.0], [0.0, 11.467, 0.0], [0.0, 0.0, 9.362]], "fractional_positions": {"Ga": "0.0018 0.9996 0.9683; 0.1684 0.2497 0.9675; 0.0017 0.1669 0.2183; 0.1665 0.4174 0.2182; 0.9984 0.9997 0.4705; 0.1657 0.2530 0.4712; 0.0002 0.1666 0.7204; 0.1665 0.4171 0.7204; 0.0000 0.5006 0.9706; 0.1669 0.7523 0.9659; 0.0024 0.6683 0.2163; 0.1673 0.9171 0.2313; 0.9986 0.5005 0.4680; 0.1627 0.7481 0.4725; 0.9976 0.6674 0.7224; 0.1674 0.9168 0.7075; 0.3294 0.0022 0.9686; 0.4981 0.2486 0.9708; 0.3321 0.1665 0.2316; 0.4971 0.4144 0.2174; 0.5003 0.2539 0.4680; 0.3336 0.1662 0.7071; 0.4975 0.4160 0.7208; 0.3332 0.5014 0.9704; 0.5005 0.7473 0.9808; 0.3299 0.6692 0.2210; 0.4975 0.9186 0.2056; 0.3328 0.5013 0.4680; 0.5018 0.7462 0.4572; 0.3347 0.6683 0.7173; 0.4997 0.9153 0.7335; 0.6688 0.0006 0.9686; 0.8331 0.2489 0.9706; 0.6657 0.1654 0.2208; 0.8358 0.4133 0.2178; 0.6695 0.0002 0.4706; 0.8333 0.2492 0.4681; 0.6656 0.1668 0.7181; 0.8353 0.4151 0.7207; 0.6664 0.4999 0.9553; 0.8327 0.7502 0.9814; 0.8357 0.9187 0.2202; 0.6678 0.5002 0.4832; 0.8337 0.7493 0.4572; 0.6670 0.6710 0.7182; 0.8335 0.9152 0.7186", "Mg": "0.3369 0.9985 0.4703; 0.6671 0.6631 0.2202", "N": "0.0015 0.0020 0.2187; 0.1666 0.2516 0.2194; 0.9998 0.1672 0.4711; 0.1653 0.4194 0.4700; 0.9995 0.0001 0.7202; 0.1666 0.2505 0.7195; 0.0003 0.1673 0.9678; 0.1671 0.4171 0.9688; 0.9995 0.5010 0.2171; 0.1662 0.7509 0.2176; 0.9977 0.6647 0.4719; 0.1598 0.9126 0.4702; 0.9986 0.4993 0.7217; 0.1662 0.7494 0.7210; 0.0001 0.6670 0.9669; 0.1669 0.9173 0.9687; 0.3337 0.0011 0.2220; 0.5000 0.2487 0.2180; 0.3338 0.1750 0.4709; 0.5020 0.4204 0.4605; 0.3358 0.9991 0.7170; 0.5002 0.2516 0.7209; 0.3331 0.1668 0.9681; 0.5009 0.4172 0.9777; 0.3332 0.5020 0.2191; 0.4930 0.7546 0.2266; 0.3319 0.6676 0.4720; 0.3342 0.5002 0.7195; 0.5007 0.7514 0.7113; 0.3340 0.6676 0.9665; 0.5005 0.9164 0.9699; 0.6651 0.9991 0.2271; 0.8329 0.2474 0.2188; 0.6652 0.1674 0.4709; 0.8318 0.4163 0.4610; 0.6651 0.9994 0.7121; 0.8327 0.2504 0.7200; 0.6660 0.1658 0.9681; 0.8315 0.4167 0.9776; 0.8403 0.7537 0.2173; 0.6686 0.6641 0.4668; 0.8327 0.9157 0.4696; 0.6667 0.4997 0.7203; 0.8326 0.7503 0.7214; 0.6658 0.6647 0.9717; 0.8328 0.9177 0.9693", "O": "0.5085 0.9120 0.4695; 0.6669 0.4911 0.2184"}}, "run_times": ["one route's r²SCAN+rVV10 relaxations and elastic bands in our DFT code, with starts and steps from PET-MAD (96 atoms): 1,133 s on 8 vCPUs (Intel Xeon).", "a search for paths with PET-MAD, and its r²SCAN+rVV10 saddles in our DFT code, 2 runs (96 atoms): 2,338 to 6,153 s each on 16 vCPUs (Intel Xeon).", "r²SCAN+rVV10 single points in our DFT code, with a search for lower electronic states and Bader charges (96 atoms): 1,529 s on 8 vCPUs (Intel Xeon).", "the phases, bands and saddle relaxed again in r²SCAN, in our DFT code, with steps from PET-MAD (96 atoms): 1,237 s on 8 vCPUs (Intel Xeon).", "r²SCAN single points in our DFT code, with a search for lower electronic states (96 atoms): 314 s on 8 vCPUs (Intel Xeon).", "the phases, bands and saddle relaxed again in PBEsol, in our DFT code, with steps from PET-MAD (96 atoms): 467 s on 8 vCPUs (Intel Xeon).", "PBEsol single points in our DFT code, with a search for lower electronic states (96 atoms): 289 s on 8 vCPUs (Intel Xeon).", "the phases, bands and saddle relaxed again in LDA, in our DFT code, with steps from PET-MAD (96 atoms): 705 s on 8 vCPUs (Intel Xeon).", "LDA single points in our DFT code, with a search for lower electronic states (96 atoms): 204 s on 8 vCPUs (Intel Xeon).", "HSE06 single points in our DFT code, with a search for lower electronic states (96 atoms): 2,978 s on 16 vCPUs (Intel Xeon).", "r²SCAN+rVV10 single points in our DFT code, with a search for lower electronic states and Berry phases (96 atoms): 327 s on 8 vCPUs (Intel Xeon).", "r²SCAN single points in our DFT code, with a search for lower electronic states and Berry phases (96 atoms): 286 s on 8 vCPUs (Intel Xeon).", "PBEsol single points in our DFT code, with a search for lower electronic states and Berry phases (96 atoms): 188 s on 8 vCPUs (Intel Xeon).", "LDA single points in our DFT code, with a search for lower electronic states and Berry phases (96 atoms): 264 s on 8 vCPUs (Intel Xeon)."]}